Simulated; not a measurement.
{"formula": "ZnAlON", "space_group": "Pmc2_1", "property": "point defect", "of": {"defect": "C on N's site"}, "method": {"name": "HSE06 supercell at one k-point, with the atoms held where r²SCAN left them after a search in PBEsol, and corrected for its size", "program": "VASP 6.6.1, with our DFT code for the band gap and the permittivities, and pydefect 0.10.1 for the correction"}, "notes": ["Charges from +1 to −1 were calculated, in a supercell of 64 atoms whose images lie 9.8 Å apart. There, at one mean-value k-point, away from Γ, VASP relaxed nine defect structures with PBEsol, and then, with r²SCAN, the best at each charge that the defect held. A relaxation stops, often at its first step in the second functional, once it is predicted to gain under 4 meV more in the first or 8 meV in the second, and that gain is counted. One that runs out of steps may have up to 50 meV left. The size correction (after Kumagai and Oba) uses a static permittivity of 8.4 to 10.0 by axis.", "Each charge's spin was chosen at a k-point that splits degenerate levels, and in PBEsol unless another came close there, so a higher one may be the true one. Only the nearest neighbours are listed, so longer bonds may be left out.", "The remaining notes are on the crystal's structure and ground state.", "The gap of an oxide of Zn, Cd, In or tetravalent Sn in r²SCAN is often half the real one."], "caution": "Some of these results are doubtful; see the notes after them.", "structure": {"cell": {"a": 3.146, "b": 5.514, "c": 5.084}, "sites": [["Zn", "2a", 0, 0.1504, 0], ["Al", "2b", 0.5, 0.3352, 0.4872], ["O", "2b", 0.5, 0.3609, 0.8456], ["N", "2a", 0, 0.1899, 0.3849]], "relaxed_in": "r²SCAN", "starting_structure": "a calculated one from the Open Quantum Materials Database"}, "values": {"host_band_gap_eV": 3.44, "stable_charges": [1, 0, -1], "transition_levels": [{"charges": "+1/0", "above_valence_band_eV": 0.69, "below_conduction_band_eV": 2.75}, {"charges": "0/-1", "above_valence_band_eV": 1.66, "below_conduction_band_eV": 1.78}]}, "ground_state": {"method": "r²SCAN", "program": "our DFT code", "energy_above_hull_meV_per_atom": 0, "magnetic_order": "none"}, "notes_on_the_results": {"notes": ["VASP then ran HSE06 on four of the defect's structures and on the perfect cell, with the atoms held. Those are the states that were stable in r²SCAN or might become so, and the hybrid hasn't tested any other charge. The valence-band top is the perfect cell's highest level, moved by r²SCAN's step from its k-point to the true top, and the gap of 3.4 eV is HSE06's by our DFT code.", "As the Fermi level rises through the gap, the defect's charge goes from +1 to 0, then −1. (+1/0) lies 0.69 eV above the valence-band top and 2.75 eV below the conduction-band bottom. (0/−1) lies 1.66 eV above the valence-band top and 1.78 eV below the conduction-band bottom.", "Counting from the valence-band top, the study from r²SCAN's energies, in the same gap, has (+1/0) at 0.87 eV; (0/−1) at 1.85 eV.", "At a charge of −1, it has 2 Al at 1.87 Å and 2 Zn at 1.93 Å, where N had 2 Al at 1.84 Å and 2 Zn at 1.97 Å. At a charge of 0, with one unpaired electron and 46% of the atoms' spin on one C, it has 2 Al at 1.91 Å and 2 Zn at 1.96 to 2.04 Å, where N had 2 Al at 1.84 Å and 2 Zn at 1.97 Å. At a charge of +1, with two unpaired electrons and 48% of the atoms' spin on one C, it has 2 Al at 1.97 Å and 2 Zn at 2.07 Å, where N had 2 Al at 1.84 Å and 2 Zn at 1.97 Å.", "HSE06 often makes so wide a gap too narrow, by a few tenths of an eV or, in the widest, by over 2 eV, so levels may lie further from one edge or both than is given, and one just inside the true gap may be missed."], "on_the_method": {"known_error": "Only two deep acceptors' levels were checked, which were 0.06 and 0.13 eV deeper than measured."}}, "run_times": {"this_property": ["Our DFT code, r²SCAN single point (8 atoms, 108 k-points): 6 s on 4 vCPUs (AMD EPYC).", "Our DFT code, HSE06 single point with band energies (8 atoms, 108 k-points, bands at 4 k-points): 34 s on 16 vCPUs (AMD EPYC).", "Our DFT code, r²SCAN single point with band energies (8 atoms, 250 k-points, bands at 4 k-points): 9 s on 4 vCPUs (AMD EPYC).", "Our DFT code, r²SCAN DFPT Γ-point phonons, permittivity and Born charges with their ground state (8 atoms, 168 k-points, further k-points of its own for the field's response): 18 s on 16 vCPUs (AMD EPYC).", "pydefect, finite-size charge corrections, 16 runs: 2 to 3 s each on 4 vCPUs (AMD EPYC), summing to 37 s.", "Its runs, timed or not, include those on the perfect crystal, and the semilocal search for the defect's structures."]}}